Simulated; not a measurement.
{"material": "amorphous Al₂O₃", "defect": "interstitial Cl", "method": "These results are calculated by density functional theory, in the hybrid HSE06 unless a key names another functional. The film is modelled by 6 periodic cells, with no surface, which were chosen from 8 for a low energy and a wide gap. First the learned potential PET-MAD-S 1.6 quenched them from the melt at about 60 K/ps, with springs to keep hot anions from pairing. r²SCAN then aged each by keeping whichever of over 100 local disturbances lowered it, and r²SCAN+rVV10 relaxed it to zero stress. Plain r²SCAN then relaxed its atoms once more. Each site is a random hollow of a cell. The film only relaxes about the defect, and isn't melted or annealed with it, so an impurity that was there during growth may be bonded otherwise. The search can move the defect by a bond or more, and to another place at each charge. Our plane-wave PAW DFT code relaxed each charge at fixed volume and spin, first in r²SCAN (500 eV) from distorted starts and from the neighbouring charges' structures, and then in HSE06 (450 eV) from the best of those, at the k-point (¼, ¼, ¼), with Γ too for the band edges. Spin–orbit coupling and zero-point motion are left out. Charged cells have Kumagai and Oba's correction, and vertical levels that of Gake et al., both in our own code, with the film's dielectric constants from perturbation theory in r²SCAN, at Γ in one to three of its cells.", "known_error": "In our tests, mostly on vacancies, H and main-group guests in oxides and nitrides, a site's thermodynamic level in HSE06 moved by 0.05 eV in VASP at the same structures (root mean square), by 0.2 in a cell four times as large, and by 0.2 with 60% more starts, which moved a mean of six sites by 0.1. Most hardly moved, and a few by 1 eV or more. Those starts moved HSE06's vertical levels by 0.4 eV, and formation energies in both HSE06 and r²SCAN by 0.2, apart from two sites in Si₃N₄. Where we compared them, HSE06's gaps of such cells lay from about 1.5 eV under measured ones (SiO₂ and AlN) to about 1 over (Nb₂O₅), so whether a level near an edge is in a real film's gap isn't settled.", "check_against_measurements": "In HSE06, eleven vertical levels in amorphous oxides were 0.9 eV from measured absorption, photoemission and detrapping energies (root mean square), which misses our bar of 0.6, though an absorption also has the attraction that these leave out. The error in a change was 1.2 eV, against 2.1 for predicting none. HSE06's thermodynamic levels in two silicate glasses failed against redox potentials in melts: under 80% of pairs were in order, and changes were worse than predicting none. A melt compensates each charge and these cells don't, and the errors follow the defect's charge, by about 1 eV for each unit.", "definitions": "A level is the Fermi level at which two relaxed charges are equal in energy, whatever barrier lies between them. A vertical level keeps the atoms of its first charge, and has no attraction between electron and hole. Each method's edges are its own highest filled and lowest empty levels of the same cell with nothing added. They can be tail states, and they and the film's own traps can lie on the miscoordinated atoms that a fast quench leaves. U is the level at which a charge gains an electron less that at which it loses one. It is given only at sites where every carrier is on or beside the defect, so its mean needn't be the difference of the mean levels. A carrier counts as spread if under about half of it lies in a sphere of 15 atoms' volume. So small a cell can't hold a shallow, hydrogen-like state. A state with no unpaired electron is spin-restricted. Each method has its own state of each charge, which is the lowest that it found, except that one with a spread carrier has to be 0.7 eV lower to count, and one with a carrier trapped elsewhere 0.5 eV. Charges that weren't tried can be lower, as the film itself can trap further carriers. A bond is any contact within 0.45 Å of the covalent radii's sum that no third atom bridges at over 80°. Formation energies have the Fermi level at the method's own valence edge, and exchange atoms with Cl₂ molecules. They leave out what the glass itself gained, where undoing the defect shows a gain. An atom's spin or share is that in its Voronoi cell.", "charges_tried": ["+1", "0", "−1"], "site": "4 of 6", "place_angstrom": [4.63, 8.15, 5.7], "the_host_cells_atoms_by_number_of_bonds_in_r2scan": {"Al": {"4": 21, "5": 19, "6": 4}, "O": {"2": 3, "3": 55, "4": 8}}, "structure_before_relaxing_made_from_the_r2scan_host": {"lattice_angstrom": [[10.424, -0.027, -0.093], [-0.027, 10.313, 0.183], [-0.093, 0.183, 10.787]], "positions_angstrom": {"Al1": [9.85, 7.89, 7.23], "Al2": [8.38, 10.27, 3.46], "Al3": [8.18, 6.14, 5.24], "Al4": [0.93, 5.05, 7.98], "Al5": [5.69, 5.9, 3.45], "Al6": [1.79, 2.8, 6.66], "Al7": [2.08, 7.62, 9.2], "Al8": [0.08, 8.21, 1.06], "Al9": [9.79, 3.28, 1.02], "Al10": [8.71, 2.98, 4.95], "Al11": [10.12, 2.55, 9.22], "Al12": [8.47, 6.77, 2.45], "Al13": [10.08, 0.54, 0.66], "Al14": [3.24, 4.98, 10.33], "Al15": [7.33, 9.26, 1.21], "Al16": [2.07, 2.69, 1.3], "Al17": [3.7, 8.1, 3.71], "Al18": [0.57, 10.31, 8.27], "Al19": [4.55, 8.71, 7.82], "Al20": [1.11, 3.77, 4.0], "Al21": [7.0, 4.53, 1.14], "Al22": [7.27, 2.22, 7.83], "Al23": [0.56, 6.94, 4.16], "Al24": [3.09, 0.66, 7.78], "Al25": [1.94, 8.87, 6.0], "Al26": [5.42, 0.74, 9.89], "Al27": [2.8, 9.81, 0.2], "Al28": [8.32, 0.25, 6.35], "Al29": [4.83, 7.76, 10.85], "Al30": [5.78, 5.76, 9.36], "Al31": [1.36, 9.85, 2.83], "Al32": [8.49, 5.01, 8.98], "Al33": [4.83, 2.98, 2.82], "Al34": [5.96, 4.3, 5.68], "Al35": [7.58, 2.14, 2.01], "Al36": [8.29, 9.9, 9.42], "Al37": [4.92, 10.07, 2.38], "Al38": [0.58, 5.84, 0.12], "Al39": [6.44, 8.54, 5.09], "Al40": [7.16, 7.53, 7.83], "Al41": [3.32, 6.19, 6.44], "Al42": [2.79, 5.4, 2.52], "Al43": [4.75, 3.17, 8.2], "Al44": [2.83, 1.24, 3.98], "O45": [5.56, 4.17, 3.92], "O46": [1.97, 10.01, 4.57], "O47": [4.52, 1.31, 3.33], "O48": [7.72, 4.46, 5.35], "O49": [6.88, 5.97, 2.14], "O50": [10.33, 3.52, 5.09], "O51": [4.58, 10.24, 8.76], "O52": [5.96, 8.41, 6.79], "O53": [3.22, 9.2, 2.4], "O54": [8.24, 1.85, 3.64], "O55": [3.39, 2.39, 7.51], "O56": [9.81, 0.73, 9.14], "O57": [4.82, 5.53, 5.99], "O58": [9.09, 9.28, 0.43], "O59": [5.7, 8.5, 1.32], "O60": [8.51, 8.28, 8.72], "O61": [3.24, 8.37, 10.4], "O62": [0.69, 3.5, 2.28], "O63": [7.19, 5.14, 10.3], "O64": [3.4, 7.29, 7.88], "O65": [0.7, 7.7, 10.39], "O66": [2.95, 3.34, 10.73], "O67": [8.33, 1.98, 6.3], "O68": [3.35, 9.64, 6.79], "O69": [8.52, 3.22, 8.68], "O70": [0.81, 8.07, 2.81], "O71": [9.85, 5.92, 7.98], "O72": [3.28, 3.71, 2.51], "O73": [7.43, 0.41, 7.87], "O74": [9.67, 6.57, 1.18], "O75": [8.33, 7.39, 6.39], "O76": [7.07, 5.76, 8.03], "O77": [0.75, 3.31, 8.11], "O78": [4.43, 4.73, 8.86], "O79": [4.77, 5.8, 0.14], "O80": [2.07, 4.93, 6.65], "O81": [6.86, 10.19, 10.44], "O82": [9.73, 9.74, 6.96], "O83": [2.08, 0.24, 9.22], "O84": [9.32, 6.28, 3.92], "O85": [8.41, 3.87, 1.92], "O86": [2.13, 5.55, 0.95], "O87": [8.74, 1.76, 0.73], "O88": [8.11, 8.49, 2.66], "O89": [1.13, 9.77, 0.95], "O90": [5.97, 3.09, 6.9], "O91": [7.7, 9.79, 5.05], "O92": [1.84, 5.76, 9.33], "O93": [1.09, 8.53, 7.98], "O94": [2.3, 2.68, 4.87], "O95": [6.9, 0.36, 2.12], "O96": [0.58, 2.12, 0.19], "O97": [2.08, 1.26, 2.37], "O98": [9.89, 4.59, 10.34], "O99": [0.5, 7.74, 5.73], "O100": [5.18, 9.02, 3.98], "O101": [2.96, 7.53, 5.2], "O102": [1.43, 1.04, 6.93], "O103": [5.89, 2.27, 9.2], "O104": [5.72, 7.63, 9.23], "O105": [1.58, 5.5, 3.81], "O106": [10.02, 0.15, 2.51], "O107": [4.37, 0.39, 0.47], "O108": [6.69, 6.85, 4.54], "O109": [6.06, 3.04, 1.57], "O110": [4.11, 6.49, 2.99], "Cl111": [4.63, 8.15, 5.7]}}, "gap_in_hse06_ev": 5.44, "gap_in_r2scan_ev": 4.34, "levels": [{"charges": "+1/0", "above_valence_edge_in_hse06_ev": 2.33, "below_conduction_edge_in_hse06_ev": 3.1, "above_valence_edge_in_r2scan_ev": 1.37}, {"charges": "0/−1", "above_valence_edge_in_hse06_ev": 1.5, "below_conduction_edge_in_hse06_ev": 3.94, "above_valence_edge_in_r2scan_ev": 0.78}, {"charges": "+1/−1", "above_valence_edge_in_hse06_ev": 1.92, "below_conduction_edge_in_hse06_ev": 3.52, "above_valence_edge_in_r2scan_ev": 1.07}], "vertical_levels": [{"from_charge": "+1", "to_charge": "0", "above_valence_edge_in_hse06_ev": 5.92, "below_conduction_edge_in_hse06_ev": -0.48, "notes_on_hse06": ["Here it lies within the conduction band."]}, {"from_charge": "0", "to_charge": "−1", "above_valence_edge_in_hse06_ev": 3.61, "below_conduction_edge_in_hse06_ev": 1.82}, {"from_charge": "−1", "to_charge": "0", "above_valence_edge_in_hse06_ev": -0.05, "below_conduction_edge_in_hse06_ev": 5.49, "notes_on_hse06": ["Here it lies within the valence band."]}], "u_by_charge_in_hse06_ev": {"0": -0.84}, "states_in_hse06": [{"charge": "+1", "unpaired_electrons": 0, "carriers": "on or beside the defect", "lowest_of_the_charges_tried_at_fermi_levels": "below 1.92 eV", "formation_energy_in_hse06_ev": 0.87, "formation_energy_in_r2scan_ev": 1.6, "correction_included_in_hse06_ev": 0.4, "bonds_of_the_added_Cl": "O at 1.84, O at 1.89 Å", "new_bonds_between_anions": ["O57–Cl111 at 1.84 Å", "O101–Cl111 at 1.89 Å"], "other_minima": [{"uncorrected_energy_over_this_in_hse06_ev": 0.08, "unpaired_electrons": 0}], "unpaired_electrons_tried_in_either_method": [0, 2], "starts": {"HSE06": 2, "r²SCAN": 23}, "largest_force_ev_per_angstrom": 0.025, "relaxed_positions_of_atoms_that_moved_over_0.15_angstrom": {"Al4": [0.86, 4.89, 8.06], "Al12": [8.49, 6.87, 2.57], "Al17": [3.79, 8.19, 3.27], "Al23": [0.71, 7.06, 4.2], "Al25": [1.93, 9.04, 5.8], "Al31": [1.26, 9.97, 2.79], "Al37": [4.96, 10.27, 2.33], "Al38": [0.44, 5.82, 0.37], "Al41": [3.41, 5.61, 7.6], "Al44": [2.79, 1.37, 3.89], "O45": [5.42, 4.33, 4.03], "O46": [1.85, 10.23, 4.5], "O53": [3.22, 9.41, 2.21], "O57": [4.81, 5.43, 6.43], "O64": [3.47, 7.3, 8.13], "O65": [0.72, 7.57, 10.51], "O77": [0.71, 3.14, 8.14], "O80": [2.12, 4.66, 6.85], "O84": [9.4, 6.4, 4.0], "O92": [2.04, 5.7, 9.18], "O93": [1.01, 8.49, 8.2], "O101": [2.66, 7.81, 4.55], "O109": [6.09, 3.15, 1.67], "O110": [4.15, 6.53, 2.7], "Cl111": [3.79, 6.58, 5.42]}}, {"charge": "0", "unpaired_electrons": 1, "carriers": "on or beside the defect", "formation_energy_in_hse06_ev": 3.21, "formation_energy_in_r2scan_ev": 2.97, "bonds_of_the_added_Cl": "Al at 2.29 Å", "atoms_with_most_spin": [{"atom": "O101", "spin": 0.49, "from_the_added_atom_angstrom": 2.2, "bonds": "Al at 1.74, Al at 1.89, Al at 2.02 Å"}, {"atom": "Cl111", "spin": 0.4}], "unpaired_electrons_tried_in_either_method": [1], "starts": {"HSE06": 1, "r²SCAN": 16}, "largest_force_ev_per_angstrom": 0.015, "relaxed_positions_of_atoms_that_moved_over_0.15_angstrom": {"Al4": [0.87, 4.93, 8.07], "Al17": [3.78, 8.19, 3.32], "Al22": [7.37, 2.12, 7.76], "Al23": [0.69, 7.07, 4.2], "Al25": [1.85, 9.06, 5.86], "Al31": [1.23, 9.98, 2.81], "Al34": [6.06, 3.99, 5.57], "Al37": [4.96, 10.25, 2.28], "Al41": [3.57, 5.56, 7.37], "Al43": [4.89, 3.19, 7.82], "Al44": [2.78, 1.37, 3.9], "O46": [1.8, 10.26, 4.53], "O53": [3.24, 9.39, 2.2], "O57": [4.86, 4.61, 6.61], "O64": [3.47, 7.19, 8.11], "O67": [8.61, 1.9, 6.33], "O68": [3.3, 9.47, 6.77], "O70": [0.68, 8.21, 2.8], "O80": [2.11, 4.71, 6.85], "O90": [6.13, 2.58, 6.56], "O93": [1.05, 8.47, 8.18], "O101": [2.5, 7.93, 4.48], "O103": [5.92, 2.32, 9.0], "O107": [4.44, 0.49, 0.38], "O110": [4.16, 6.56, 2.7], "Cl111": [3.99, 6.63, 5.39]}}, {"charge": "−1", "unpaired_electrons": 0, "lowest_of_the_charges_tried_at_fermi_levels": "above 1.92 eV", "formation_energy_in_hse06_ev": 4.7, "formation_energy_in_r2scan_ev": 3.75, "correction_included_in_hse06_ev": -0.01, "bonds_of_the_added_Cl": "Al at 2.30, Al at 2.44, Al at 2.60 Å", "other_minima": [{"uncorrected_energy_over_this_in_hse06_ev": 0.33, "unpaired_electrons": 0}], "unpaired_electrons_tried_in_either_method": [0], "starts": {"HSE06": 2, "r²SCAN": 11}, "largest_force_ev_per_angstrom": 0.011, "relaxed_positions_of_atoms_that_moved_over_0.15_angstrom": {"Al12": [8.48, 6.87, 2.59], "Al17": [3.73, 8.16, 3.43], "Al22": [7.38, 2.12, 7.78], "Al23": [0.75, 7.1, 4.2], "Al25": [1.89, 8.99, 5.75], "Al31": [1.24, 9.96, 2.81], "Al34": [6.04, 3.95, 5.57], "Al37": [4.94, 10.2, 2.3], "Al38": [0.48, 5.84, 0.3], "Al41": [3.6, 5.56, 7.28], "Al43": [4.87, 3.15, 7.83], "Al44": [2.77, 1.39, 3.89], "O46": [1.78, 10.31, 4.54], "O50": [10.28, 3.66, 5.04], "O53": [3.23, 9.35, 2.23], "O57": [4.74, 4.43, 6.56], "O64": [3.46, 7.18, 8.06], "O65": [0.73, 7.63, 10.55], "O67": [8.63, 1.9, 6.34], "O68": [3.28, 9.47, 6.76], "O70": [0.59, 8.23, 2.79], "O80": [2.1, 4.74, 6.83], "O84": [9.44, 6.37, 3.98], "O90": [6.16, 2.55, 6.57], "O93": [1.0, 8.46, 8.24], "O101": [2.4, 7.92, 4.44], "O103": [5.91, 2.31, 9.01], "O106": [9.94, 0.29, 2.47], "O108": [6.88, 6.92, 4.46], "O110": [4.17, 6.55, 2.72], "Cl111": [4.41, 6.67, 5.44]}}]}